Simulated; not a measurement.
{"formula": "Ti3Co4In", "space_group": "R-3m", "property": "magnetic moments under pressure", "method": {"name": "r²SCAN, from cells of slightly less and more volume with the shape and atoms relaxed, at 0 K", "program": "dft", "known_error": "In our tests of r²SCAN on three strongly magnetic metals, the net moment's fall with pressure was within 12% of the measured one in two of them, but three times too small in YFe₂, and in 29 crystals whose d ln m/d ln V was 1 or more, another meta-GGA found no magnetic order in half, and typically differed by a factor of two in the rest."}, "notes": ["The remaining notes are on the crystal's structure and ground state.", "r²SCAN can give a metal moments that are too large, or that the real one lacks, and can choose the wrong order."], "values": {"log_moment_slope_with_log_volume": 2.0, "hydrostatic_bulk_modulus_GPa": 160}, "structure": {"cell": {"a": 4.244, "c": 20.952}, "sites": [["Ti", "3a", 0, 0, 0], ["Ti", "6c", 0, 0, 0.2486], ["Co", "6c", 0, 0, 0.1185], ["Co", "6c", 0, 0, 0.3702], ["In", "3b", 0, 0, 0.5]], "relaxed_in": "r²SCAN", "starting_structure": "a guess, made by putting other elements into another crystal's structure, and relaxing or resizing it with learned potentials"}, "ground_state": {"method": "r²SCAN", "program": "dft", "energy_above_hull_meV_per_atom": 0, "magnetic_order": "ferromagnetic"}, "notes_on_the_results": {"notes": ["With 2% less and more volume (steps of 0.02 in ln V), and the shape and atoms relaxed, in the same magnetic order, the pressure changes by +3.36 and −3.05 GPa, which is a bulk modulus of 160 GPa. Each 1% of volume changes a by 0.32% and c by 0.35%.", "The integral of the spin density's size, which is 0.88 μB per atom, changes by −3.94% when squeezed and by +4.05% when stretched, so d ln m/d ln V is 2.00. The net moment doesn't change."]}, "run_times": {"this_property": ["r²SCAN relaxation in a fixed cell, 5 runs (8 atoms, 864 k-points, spin-polarised): from 12 s (1 step) to 29 s (4 steps) on 16 vCPUs (AMD EPYC), summing to 95 s."]}}